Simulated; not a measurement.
{"formula": "VGa12Al6", "space_group": "R-3", "property": "plasma frequency and Fermi velocity", "method": {"name": "r²SCAN", "program": "The DFT code and BoltzTraP2 26.3.1", "known_error": "In our tests on 28 metals, its plasma frequencies missed the measured ones by 13% in the median and were mostly too high, most of all in the magnets Fe and FeSn, at 1.7 and 2.6 times the measured."}, "notes": ["BoltzTraP2 interpolated the bands from 2738 irreducible k-points. The sums over the Fermi surface are at 300 K, without spin–orbit coupling. The plasma frequency is Drude's, unscreened. All electrons are taken to have one mean free path λ, which isn't calculated. Correlations that make electrons heavier are left out."], "structure": {"cell": {"a": 8.956, "c": 14.494}, "sites": [["V", "3a", 0, 0, 0], ["Ga", "18f", 0.0173, 0.1824, 0.8461], ["Ga", "18f", 0.0911, 0.2219, 0.4212], ["Al", "18f", 0.0148, 0.4681, 0.3457]], "relaxed_in": "r²SCAN", "starting_structure": "a calculated one from the Alexandria database"}, "values": {"plasma_frequency_eV": 4.61, "rms_fermi_velocity_1e5_m_per_s": 6.49, "resistivity_times_mean_free_path_1e-16_ohm_m2": 16.0, "lowest_plasma_frequency_eV": 4.58, "highest_plasma_frequency_eV": 4.66, "resistivity_times_mean_free_path_along_best_axis_1e-16_ohm_m2": 15.9, "resistivity_times_mean_free_path_along_worst_axis_1e-16_ohm_m2": 16.2}, "ground_state": {"method": "r²SCAN", "program": "dft", "energy_above_hull_meV_per_atom": 108, "magnetic_order": "none"}, "notes_on_the_results": {"notes": ["The plasma frequency is 4.58 eV in the ab plane and 4.66 along c, with a root mean square of 4.61. On their own k-mesh, these sums have 0.34 states per eV and atom at the Fermi level.", "The resistivity times λ is 15.9 × 10⁻¹⁶ Ω m² in the ab plane and 16.2 along c, with a harmonic mean of 16.0."]}, "run_times": {"this_property": ["r²SCAN single point with band energies, 10 runs (19 atoms, 162 k-points): from 17 s (bands at 46 k-points) to 88 s (bands at 346 k-points) on 16 vCPUs, summing to 9.8 min.", "BoltzTraP2, band interpolation and Boltzmann transport, 5 runs (19 atoms): from 4 s (8 bands, 46 irreducible k-points) to 56 s (9 bands, 2,738 irreducible k-points) on 4 vCPUs (AMD EPYC), summing to 82 s.", "Together these used 2.7 vCPU-hours."]}}